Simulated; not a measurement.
{"formula": "BiF3", "space_group": "Cmcm", "property": "effective masses", "method": {"name": "r²SCAN without spin–orbit coupling or phonons, as the bare bands' conductivity masses, averaged over each edge's carriers at 300 K", "program": "The DFT code and BoltzTraP2 26.3.1"}, "notes": ["A carrier's mass is the harmonic mean over directions.", "The distance to the next band is the least at one k-point, among the states within 0.1 eV of the edge.", "Spin–orbit coupling on its heavy atoms can change the masses markedly.", "Coordinates of k are in the reciprocal axes of the conventional cell.", "The remaining notes are on the crystal's structure and ground state.", "Without spin–orbit coupling, the gap in r²SCAN of a compound of Pb, Bi or Po can be far wider than the real one, as it is in PbTe and Bi₂Te₃.", "With spin–orbit coupling a gap in r²SCAN is usually too narrow, so it needn't be nearer the real one than the gap without."], "caution": "Some of these results are doubtful; see the notes after them.", "structure": {"cell": {"a": 3.818, "b": 7.868, "c": 7.248}, "sites": [["Bi", "4c", 0, 0.2494, 0.25], ["F", "4c", 0, 0.968, 0.25], ["F", "8f", 0, 0.3358, 0.5732]], "relaxed_in": "r²SCAN", "starting_structure": "a calculated one from the Alexandria database"}, "values": {"electron_mass_mₑ": 1.1, "electron_masses_by_direction_mₑ": {"along b": 0.77, "along a": 0.88, "along c": 4.2}, "electron_density_of_states_mass_mₑ": 2.0, "effective_density_of_conduction_states_at_300_K_per_cm3": 6.8e+19, "conduction_bottom_at": "near k = (0, 1, 0.2)", "distance_to_the_next_conduction_band_eV": 0.09, "hole_mass_mₑ": 3.4, "hole_masses_by_direction_mₑ": {"along c": 2.1, "along a": 4.4, "along b": 5.6}, "hole_density_of_states_mass_mₑ": 11, "effective_density_of_valence_states_at_300_K_per_cm3": 9.7e+20, "valence_top_at": "near k = (0.52, 0, 0.48)", "distance_to_the_next_valence_band_eV": 0.0}, "ground_state": {"method": "r²SCAN", "program": "dft", "energy_above_hull_meV_per_atom": 10, "magnetic_order": "none"}, "notes_on_the_results": {"notes": ["Two bands meet at the valence top, to within 5 meV.", "HSE06 puts the conduction bottom near k = (0, 1, 0.27), so the electrons' masses may differ from these.", "HSE06 puts the valence top near k = (0, 1, 0.27), so the holes' masses may differ from these.", "The remaining notes are on the crystal's structure and ground state.", "The crystal lies 10 meV per atom above another structure of this formula, in space group Pnma."], "on_the_method": {"known_error": "We have no test on bands as narrow as its holes', whose masses depend strongly on the functional, and whose real carriers often hop as small polarons."}}, "run_times": {"this_property": ["r²SCAN single point with band energies, 3 runs (8 atoms, 108 k-points): from 6 s (bands at 1 k-point) to 13 s (bands at 250 k-points) on 4 vCPUs (AMD EPYC), summing to 28 s.", "r²SCAN single point with band energies, 3 runs (8 atoms, 108 k-points): from 6 s (bands at 291 k-points) to 7 s (bands at 320 k-points) on 16 vCPUs (AMD EPYC), summing to 19 s.", "BoltzTraP2, band interpolation and Boltzmann transport (8 atoms, 4 bands, 603 irreducible k-points): 9 s on 4 vCPUs (AMD EPYC).", "Together these used 7.5 vCPU-minutes."]}}